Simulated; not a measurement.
{"formula": "Li2ZnMnCl6", "space_group": "R3", "property": "effective masses", "method": {"name": "r²SCAN+U without spin–orbit coupling or phonons, as the bare bands' conductivity masses, averaged over each edge's carriers at 300 K", "program": "The DFT code and BoltzTraP2 26.3.1"}, "notes": ["A carrier's mass is the harmonic mean over directions.", "The distance to the next band is the least at one k-point, among the states within 0.1 eV of the edge.", "Spin–orbit coupling splits a degenerate valence top, and can make the holes' density-of-states mass lighter.", "The moments are held in their order, which a real crystal may have lost at 300 K. Another order, even of nearly the same energy, can halve or double a heavy mass.", "These masses can depend strongly on the U, and with the same U two codes differed by a quarter in one of our tests. Real carriers in such a crystal may hop as small polarons, which are left out.", "The remaining notes are on the crystal's structure and ground state.", "In our tests on five chlorides and bromides, the gap in r²SCAN with a U was up to 1.5 eV too narrow.", "r²SCAN+U can choose the wrong magnetic order, or give one to a crystal that really has none."], "caution": "Some of these results are doubtful; see the notes after them.", "values": {"electron_mass_mₑ": 0.66, "electron_masses_by_direction_mₑ": {"in the ab plane": 0.68, "along c": 0.63}, "electron_density_of_states_mass_mₑ": 0.62, "effective_density_of_conduction_states_at_300_K_per_cm3": 1.2e+19, "distance_to_the_next_conduction_band_of_its_spin_eV": 0.53, "hole_mass_mₑ": 12, "hole_masses_by_direction_mₑ": {"in the ab plane": 8.7, "along c": 46}, "hole_density_of_states_mass_mₑ": 13, "effective_density_of_valence_states_at_300_K_per_cm3": 1.2e+21, "distance_to_the_next_valence_band_of_its_spin_eV": 0.0}, "structure": {"cell": {"a": 6.301, "c": 17.266}, "sites": [["Li", "3a", 0, 0, 0], ["Li", "3a", 0, 0, 0.4989], ["Zn", "3a", 0, 0, 0.1946], ["Mn", "3a", 0, 0, 0.694], ["Cl", "9b", 0.021, 0.3421, 0.2643], ["Cl", "9b", 0.0257, 0.671, 0.7667]], "relaxed_in": "r²SCAN+U (U = 1.7 eV on Mn)", "starting_structure": "a calculated one from the Alexandria database"}, "ground_state": {"method": "r²SCAN+U", "program": "dft", "energy_above_hull_meV_per_atom": 39, "magnetic_order": "antiferromagnetic"}, "notes_on_the_results": {"notes": ["Two bands of one spin meet at the valence top, to within 5 meV.", "The magnetic cell is twice as large as the crystal's primitive cell. That folds the bands, so the next band can be the same one, brought from another wavevector."], "on_the_method": {"known_error": "We have no test on magnets or on bands as narrow as its holes', whose masses depend strongly on the functional and the U, and whose real carriers often hop as small polarons."}}, "run_times": {"this_property": ["r²SCAN+U single point with band energies, 5 runs (20 atoms, 108 k-points, spin-polarised): from 16 s (bands at 35 k-points) to 2.9 min (bands at 320 k-points) on 16 vCPUs, summing to 6.7 min.", "BoltzTraP2, band interpolation and Boltzmann transport (20 atoms, 8 bands, 211 irreducible k-points): 5 s on 4 vCPUs (AMD EPYC).", "Together these used 1.8 vCPU-hours."]}}